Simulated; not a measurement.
{"formula": "Cu4In3AlSe8", "space_group": "P1", "property": "Seebeck coefficient against doping and temperature", "of": {"carriers": "holes"}, "method": {"name": "Boltzmann equation at a constant relaxation time, on HSE06's bands with spin–orbit coupling, as our own script fitted them to its levels and r²SCAN's", "program": "The DFT code and BoltzTraP2 26.3.1", "known_error": "In our tests on 16 doped crystals with gaps under 1 eV in r²SCAN, it missed 66 measured coefficients by 20 μV/K in the median, and nine in ten by under 70. Our checks add no k-points between the lines that a note describes, so a value can occasionally be off by several times what they show, above all where many bands cross near an edge, as in a supercell."}, "notes": ["Each mass is that of one parabolic band with as many holes and the same conductivity or Seebeck coefficient.", "The values without an axis are for grains of all orientations side by side. In so low a symmetry the axes are the conductivity's principal ones, which are found anew at each doping and temperature.", "While one sign of carrier conducts, the coefficient depends on how the relaxation time changes with energy, and not on its length. The second set of values has scattering in proportion to the density of states, which in doped crystals missed measurements by more, nearly always falling short, and sometimes had the wrong sign.", "Doping only moves the Fermi level in the static crystal's bands, which is crude at 10²¹ per cm³. Phonon drag and polarons are left out, and whether the crystal can be so doped or so heated isn't calculated.", "The remaining notes are on the crystal's structure and ground state.", "r²SCAN puts Cu's and Ag's filled d levels too high, so such a compound's gap is typically 0.6 to 1.1 eV too narrow, and can close."], "caution": "Some of these results are doubtful; see the notes after them.", "values": {"net_doping_per_cm3": [1e+18, 1e+19, 1e+20, 1e+21], "seebeck_coefficient_microvolt_per_K": {"300 K": [511, 317, 149, 50], "600 K": [626, 429, 241, 100], "900 K": [668, 496, 303, 139]}, "seebeck_coefficient_with_scattering_by_density_of_states_microvolt_per_K": {"300 K": [430, 240, 90, 14], "600 K": [542, 346, 163, 41], "900 K": [31, 400, 219, 70]}, "seebeck_coefficient_by_axis_microvolt_per_K": {"best conducting": {"300 K": [511, 318, 153, 55], "600 K": [631, 434, 245, 104], "900 K": [676, 501, 307, 141]}, "second": {"300 K": [513, 319, 149, 54], "600 K": [630, 433, 246, 104], "900 K": [673, 500, 307, 139]}, "third": {"300 K": [510, 314, 144, 38], "600 K": [616, 419, 231, 91], "900 K": [654, 486, 293, 135]}}, "conductivity_over_relaxation_time_1e18_per_ohm_m_s": {"300 K": [0.038, 0.38, 3.5, 27], "600 K": [0.033, 0.33, 3.2, 26], "900 K": [0.03, 0.29, 2.9, 25]}, "conductivity_over_relaxation_time_by_axis_1e18_per_ohm_m_s": {"best conducting": {"300 K": [0.039, 0.39, 3.7, 30], "600 K": [0.035, 0.35, 3.4, 29], "900 K": [0.032, 0.32, 3.1, 27]}, "second": {"300 K": [0.038, 0.38, 3.5, 30], "600 K": [0.034, 0.34, 3.3, 28], "900 K": [0.031, 0.31, 3.0, 27]}, "third": {"300 K": [0.038, 0.37, 3.4, 23], "600 K": [0.031, 0.31, 3.0, 22], "900 K": [0.027, 0.26, 2.5, 20]}}, "undoped_seebeck_coefficient_microvolt_per_K": {"600 K": -619, "900 K": -411}, "undoped_seebeck_coefficient_with_scattering_by_density_of_states_microvolt_per_K": {"600 K": -839, "900 K": -548}, "undoped_seebeck_coefficient_by_axis_microvolt_per_K": {"best conducting": {"600 K": -621, "900 K": -408}, "second": {"600 K": -640, "900 K": -432}, "third": {"600 K": -596, "900 K": -391}}, "undoped_conductivity_over_relaxation_time_1e18_per_ohm_m_s": {"600 K": 0.00022, "900 K": 0.011}, "undoped_conductivity_over_relaxation_time_by_axis_1e18_per_ohm_m_s": {"best conducting": {"600 K": 0.00023, "900 K": 0.012}, "second": {"600 K": 0.00023, "900 K": 0.011}, "third": {"600 K": 0.00022, "900 K": 0.011}}, "undoped_carriers_of_each_sign_per_cm3": {"600 K": 900000000000000.0, "900 K": 5.1e+16}, "fermi_level_below_the_valence_band_top_eV": {"300 K": [-0.08, -0.02, 0.06, 0.24], "600 K": [-0.23, -0.11, 0.02, 0.22], "900 K": [-0.41, -0.23, -0.05, 0.19]}, "conductivity_mass_in_electron_masses": {"300 K": [0.73, 0.74, 0.79, 1.0], "600 K": [0.84, 0.85, 0.88, 1.1], "900 K": [0.96, 0.96, 0.98, 1.1]}, "seebeck_mass_in_electron_masses": {"300 K": [1.1, 1.2, 1.3, 1.7], "600 K": [1.4, 1.4, 1.5, 1.8], "900 K": [1.6, 1.6, 1.6, 1.8]}, "highest_power_factor_over_relaxation_time_1e10_W_per_m_K2_s": {"300 K": 8.4, "600 K": 27, "900 K": 48}, "doping_at_that_power_factor_per_cm3": {"300 K": 3e+20, "600 K": 1e+21, "900 K": 1e+21}, "seebeck_coefficient_at_that_power_factor_microvolt_per_K": {"300 K": 100, "600 K": 102, "900 K": 139}, "gap_of_these_bands_eV": 1.01}, "structure": {"cell": {"a": 5.749, "b": 7.049, "c": 10.761, "alpha": 90.12, "beta": 74.51, "gamma": 65.94}, "sites": [["Cu", "1a", 0, 0, 0], ["Cu", "1a", 0.1216, 0.1317, 0.6359], ["Cu", "1a", 0.4911, 0.5154, 0.5113], ["Cu", "1a", 0.6203, 0.6337, 0.1257], ["In", "1a", 0.2436, 0.2579, 0.2559], ["In", "1a", 0.3764, 0.3822, 0.8757], ["In", "1a", 0.8658, 0.8826, 0.3855], ["Al", "1a", 0.7485, 0.7571, 0.7556], ["Se", "1a", 0.0646, 0.8212, 0.5824], ["Se", "1a", 0.192, 0.929, 0.1792], ["Se", "1a", 0.3131, 0.0494, 0.815], ["Se", "1a", 0.4141, 0.2142, 0.461], ["Se", "1a", 0.5906, 0.3169, 0.0656], ["Se", "1a", 0.7085, 0.4501, 0.6821], ["Se", "1a", 0.7719, 0.5723, 0.317], ["Se", "1a", 0.912, 0.7076, 0.9435]], "relaxed_in": "r²SCAN", "starting_structure": "a calculated one from the Materials Project"}, "ground_state": {"method": "r²SCAN", "program": "dft", "energy_above_hull_meV_per_atom": 3, "magnetic_order": "none"}, "notes_on_the_results": {"notes": ["The bands are r²SCAN's, corrected by a fit to HSE06's own levels at 37 k-points. Near the edges the fit misses a point that is left out of it by about 7 meV, on average.", "The bands have a gap of 1.01 eV, against a gap of 0.29 eV in r²SCAN with spin–orbit coupling.", "Within 0.3 eV of their top, the valence bands have maxima at Γ (one valley, shared by 2 bands) and at Γ (one valley, 0.22 eV lower).", "The sums count the calculated bands' states within 1.2 eV of the band edges, with BoltzTraP2's limit on the Fermi function's argument (fd._FD_XMAX) set to 60. For the second set, our script finds the mean squared velocity at each energy in bins of 0.005 meV, on up to eight randomly shifted k-meshes.", "BoltzTraP2 interpolated the bands from 2,164 k-points that symmetry leaves distinct, and misses further points near the edges by about 1 meV. The crystal's lattice planes lie up to 10.3 Å apart, so each k-point near a band edge was put on a line of 16 across the zone, at right angles to those planes. As a check, the sums were repeated with lines of half as many, and with a Fourier series that is smoother from one line to the next, each time with other random shifts. That changes the given tables of Seebeck coefficients and conductivities by 3% or less, with a coefficient's size taken as at least 86 μV/K and at most 500.", "The undoped crystal's own electrons and holes change the coefficient by 10 μV/K or more up to 10¹⁸ per cm³ at 900 K, and the second set's often at heavier doping and lower temperature too. Those values hang on the gap, and on giving electrons and holes the same relaxation time.", "The undoped values hang on the gap, and the coefficient above all on the assumption that electrons and holes have the same relaxation time. At 600 and 900 K they hold only for a perfect crystal, since a real one's defects can outnumber so few carriers. At 300 K so few carriers cross the gap that they aren't given.", "The highest power factor is sought among the dopings of 10¹⁷ to 10²¹ per cm³ that give the coefficient the carriers' own sign, and leave the Fermi level within 0.5 eV of the gap. At 900 K it is still rising at one of those limits."]}, "run_times": {"this_property": ["r²SCAN+SOC single point with band energies, 11 runs (16 atoms, 60 k-points): from 49 s (bands at 32 k-points) to 3.2 min (bands at 60 k-points) on 16 vCPUs, summing to 21 min.", "Gaussian-process model of a hybrid's correction to the bands, 3 runs: 3 to 4 s each on 4 vCPUs (AMD EPYC), summing to 10 s.", "HSE06+SOC single point with band energies, 5 runs (16 atoms, 12 k-points, bands at 6 k-points, light settings): 98 s to 5.2 min each on 32 vCPUs, summing to 17 min.", "r²SCAN+SOC single point with band energies, 28 runs (16 atoms, 60 k-points): from 95 s (bands at 64 k-points) to 7.1 min (bands at 65 k-points) on 16 vCPUs (Intel Xeon), summing to 1.8 h.", "BoltzTraP2, band interpolation and Boltzmann transport, 2 runs (16 atoms, 16 bands): 80 s (1,148 irreducible k-points) and 3.0 min (2,164 irreducible k-points) on 16 vCPUs (Intel Xeon).", "BoltzTraP2, band interpolation and Boltzmann transport (16 atoms, 16 bands, 2,164 irreducible k-points): 2.3 min on 4 vCPUs (Intel Xeon).", "BoltzTraP2, band interpolation and search for valleys (16 atoms, 16 bands, 370 irreducible k-points): 27 s on 4 vCPUs (Intel Xeon).", "Together these used 45 vCPU-hours."]}}